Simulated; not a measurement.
{"formula": "PtAl2", "space_group": "Fm-3m", "property": "electron–phonon coupling and superconductivity", "method": {"name": "Harmonic phonons and their coupling to the electrons by linear response in PBEsol, with spin–orbit coupling, and then the isotropic Eliashberg equations, with an assumed μ* of 0.13, the conventional value (arXiv:cond-mat/9604124), which we take at the phonons' root mean square energy", "program": "dft", "known_error": "In our tests on 11 heavy superconductors it gave 0.4 to 3.4 times the measured transition temperatures, and typically 0.8 times."}, "notes": ["The mesh of phonons stands for a supercell 13 Å wide. The electrons' smearing of 0.4 eV, with which the phonons were calculated, can hide a weak charge-density wave. For the sums over the Fermi surface, the phonons and their coupling were interpolated onto a much denser mesh.", "A transition temperature of zero means that none was found down to 0.1 K.", "Our own script gets the gap at 0 K, which is Δ and not 2Δ, from the isotropic transition by Mitrović's fit, the coherence length from that gap, and the penetration depth from λ and the plasma energy, as means over directions for a crystal without defects.", "It's in PBEsol since we don't run r²SCAN's linear response with spin–orbit coupling."], "caution": "Some of these results are doubtful; see the notes after them.", "values": {"electron_phonon_coupling_lambda": 0.4, "lambda_by_the_element_that_moves": {"Pt": 0.21, "Al": 0.19}, "three_lowest_branches_share_of_lambda_percent": 58, "most_strongly_coupled_share_of_the_zone_that_gives_half_of_lambda_percent": 40, "superconducting_temperature_K": 0.27, "superconducting_temperature_at_other_mu_star_K": {"0.10": 0.64, "0.16": 0}, "superconducting_temperature_anisotropic_K": 0.28, "superconducting_temperature_by_mcmillans_formula_K": 0.36, "superconducting_temperature_by_allen_and_dynes_formula_K": 0.36, "superconducting_gap_meV": 0.041, "london_penetration_depth_nm": 31, "coherence_length_nm": 3500, "sommerfeld_coefficient_with_phonon_enhancement_mJ_per_K2_per_mol_of_formula_units": 3.9, "states_of_both_spins_at_fermi_level_per_eV_per_atom": 0.4, "plasma_energy_eV": 7.5, "root_mean_square_fermi_speed_1e6_m_per_s": 0.97, "coupling_weighted_logarithmic_mean_phonon_energy_meV": 16, "coupling_weighted_root_mean_square_phonon_energy_meV": 24, "lambda_times_mean_square_phonon_energy_meV2": 230, "phonon_energy_below_which_half_of_lambda_lies_meV": 13, "highest_phonon_energy_meV": 41}, "measured": ["Measured: superconducting temperature 0.55 K.", "Measured: superconducting temperature 0.5 K (CaF2 type)."], "structure": {"cell": {"a": 5.904}, "sites": [["Pt", "4a", 0, 0, 0], ["Al", "8c", 0.25, 0.25, 0.25]], "relaxed_in": "r²SCAN", "starting_structure": "a measured one from the Crystallography Open Database"}, "ground_state": {"method": "r²SCAN", "program": "dft", "energy_above_hull_meV_per_atom": 0, "magnetic_order": "none"}, "notes_on_the_results": {"notes": ["The values aren't for the structure given, but for the one to which it relaxes again in PBEsol without spin–orbit coupling, where its volume is 0.4% smaller.", "The anisotropic transition temperature is from equations that let the gap vary over the Fermi surface, and follow the density of states away from the Fermi level. At a quarter of that temperature, the middle 90% of the states at the Fermi level have gaps of 0.038 to 0.046 meV, a spread of 20% of their mean. With a transition under 1 K, that spread is unsure, and isn't among the values.", "With an eighth of the points on the mesh for the Fermi surface, λ comes out within 1%, and the transition within 0.1 K. The full mesh's density of states is within 3% of the converged one. The phonons' own mesh wasn't refined. The phonons were calculated directly at none of the wavevectors that would double the primitive cell, so an instability there could be missed."]}, "run_times": {"this_property": ["PBEsol single point (3 atoms, 6×6×6 k-mesh): 4 s on 4 vCPUs (AMD EPYC).", "PBEsol relaxation, 2 runs (3 atoms): 6 s (9×9×9 k-mesh, 5 steps) and 8 s (16×16×16 k-mesh, 4 steps) on 4 vCPUs (AMD EPYC).", "PBEsol+SOC DFPT electron–phonon coupling with its ground state, Boltzmann resistivity and Eliashberg equations (3 atoms, 9×9×9 k-mesh, 3×3×3 q-mesh, 24×24×24 fine k- and q-mesh): 11 min on 16 vCPUs (AMD EPYC).", "Together these used 2.9 vCPU-hours."]}}